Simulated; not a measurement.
{"formula": "Pb2PdCl6", "space_group": "P2_1/c", "property": "electronic permittivity and Born charges", "method": {"name": "HSE06 perturbation theory, with the ions held, on the structure from r²SCAN+rVV10", "program": "dft", "known_error": "In our tests of HSE06 on 19 crystals without moments, the electronic permittivity was typically 2% from the measured one, and at worst 35% too low."}, "notes": ["The indices and the reflectance, at normal incidence, hold well below the gap and above the vibrations, and the polarisability is by Clausius and Mossotti's relation. A single permittivity is a mean over directions, and the single index and the reflectance follow from the mean electronic permittivity. The principal indices are listed lowest first, and the birefringence is their spread.", "Tensors have x along a and y in the plane of a and b, and a Born tensor is that of the atom at its site's listed position, with a row for each direction of the field. An element's sites are numbered in the structure's order.", "The structure's stability wasn't tested in HSE06.", "The values leave out spin–orbit coupling.", "The remaining notes are on the crystal's structure and ground state.", "In our tests on compounds of Rh, Ir, Pd, Pt or Au with oxygen or a halogen, the gap in r²SCAN+rVV10 was typically 30 to 50% narrower than HSE06's, which may itself be too wide."], "values": {"electronic_permittivity": 4.57, "refractive_index": 2.14, "principal_refractive_indices": [2.103, 2.116, 2.196], "birefringence": 0.093, "reflectance_below_the_gap": 0.132, "electronic_polarisability_Å3_per_formula_unit": 29.3, "electronic_permittivity_tensor": [[4.72, 0, -0.17], [0, 4.48, 0], [-0.17, 0, 4.52]], "born_charges_e": [{"site": "Pb", "mean": 3.67, "tensor": [[3.9, 0.2, -0.07], [0.02, 3.28, 0.05], [-0.07, 0.5, 3.82]]}, {"site": "Pd", "mean": 1.12, "tensor": [[1.46, -0.03, -0.31], [-0.21, 1.3, -0.31], [-0.47, -0.42, 0.61]]}, {"site": "Cl1", "mean": -1.25, "tensor": [[-1.22, -0.05, -0.01], [0.07, -1.35, 0.07], [0.06, -0.18, -1.16]]}, {"site": "Cl2", "mean": -1.2, "tensor": [[-1.12, -0.4, 0.19], [-0.32, -1.29, -0.4], [0.13, -0.44, -1.2]]}, {"site": "Cl3", "mean": -1.78, "tensor": [[-2.29, 0.7, 0.04], [0.78, -1.29, 0.82], [0.12, 0.63, -1.76]]}]}, "structure": {"cell": {"a": 8.964, "b": 6.192, "c": 8.146, "beta": 90.85}, "sites": [["Pb", "4e", 0.2785, 0.0508, 0.6208], ["Pd", "2a", 0, 0, 0], ["Cl", "4e", 0.0487, 0.1923, 0.3483], ["Cl", "4e", 0.2457, 0.6106, 0.4717], ["Cl", "4e", 0.4385, 0.1369, 0.3282]], "relaxed_in": "r²SCAN+rVV10", "starting_structure": "a calculated one from the Materials Project"}, "ground_state": {"method": "r²SCAN+rVV10", "program": "dft", "energy_above_hull_meV_per_atom": 4, "magnetic_order": "none"}, "run_times": {"this_property": ["HSE06 single point (18 atoms, 12 k-points): 22 s on 16 vCPUs (Intel Xeon).", "HSE06 DFPT permittivity and Born charges with their ground state (18 atoms, 12 k-points, further k-points of its own for the field's response): 2.4 min on 32 vCPUs (Intel Xeon).", "Together these used 82 vCPU-minutes."]}}